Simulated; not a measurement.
{"formula": "Sc3Np(BO3)4", "space_group": "R3", "property": "magnetic ordering temperature, exchange couplings and magnons", "method": {"name": "r²SCAN+U (U = 1 eV on Np) fit to collinear orders' energies, with a classical Monte Carlo", "program": "The DFT code and UppASD 6.0.2", "known_error": "Our tests had too few crystals with such spins to give its error."}, "notes": ["These values belong to the calculated collinear order, which may well not be the real one, and another order would have others.", "The couplings are from the energies of collinear orders, with the relaxed crystal held. 6 runs were made, in cells of up to 40 atoms. The k-meshes have 24 to 27 points.", "The Curie–Weiss temperature is much rougher than an ordering temperature, and can have the wrong sign where couplings compete.", "With the same couplings, quantum spins S would have mean-field and Curie–Weiss temperatures (S + 1)/S times as large as these classical ones.", "With a U the couplings and magnons may still be too strong. Classical spins order too low, which can hide that in the temperature.", "The remaining notes are on the crystal's structure and ground state.", "The ground state's moments on neptunium are the spins alone, without the orbital moments that spin–orbit coupling brings. The real moments on neptunium, and their order, may be quite different, or they may vanish.", "An order of f orbitals can distort a crystal far more here than it really does.", "With spin–orbit coupling a gap in r²SCAN+U is usually too narrow, so it needn't be nearer the real one than the gap without.", "r²SCAN+U can choose the wrong magnetic order, or give one to a crystal that really has none."], "caution": "The crystal's structure or ground state is in some doubt; see the notes after the results.", "values": {"curie_temperature_K": null}, "structure": {"cell": {"a": 9.814, "c": 7.932}, "sites": [["Sc", "9b", 0.008, 0.5518, 0], ["Np", "3a", 0, 0, 0.9769], ["B", "3a", 0, 0, 0.5033], ["B", "9b", 0.1191, 0.3374, 0.8334], ["O", "9b", 0.0112, 0.5958, 0.5076], ["O", "9b", 0.0162, 0.1993, 0.1794], ["O", "9b", 0.1319, 0.4423, 0.4839], ["O", "9b", 0.1437, 0.1369, 0.5039]], "relaxed_in": "r²SCAN+U (U = 1 eV on Np)", "starting_structure": "a calculated one from the Alexandria database"}, "ground_state": {"method": "r²SCAN+U", "program": "dft", "energy_above_hull_meV_per_atom": 0, "magnetic_order": "ferromagnetic", "kind_of_order_is_decided_in_this_method": false}, "notes_on_the_results": {"notes": ["Because of the f moments of Np, none of the figures below is given as a value.", "They are fitted to E = −Σ J e·e over pairs of unit vectors, so a positive J favours parallel spins. There are 3 couplings, out to 7.9 Å, which take in those of longer bonds. They have as many terms as there are energies, so nothing tests the fit. The spins are Np 4.0 μB, by the orders' net moments. Spin–orbit coupling is left out, and the functional describes the f moments of Np badly, so what follows may be far from the truth.", "The chief couplings in meV, each with the first atom's number of such neighbours: Np–Np +0.03 (6 at 6.25 Å), 0.00 (6 at 7.75 Å), 0.00 (2 at 7.93 Å).", "All of one atom's couplings add up to: Np +0.20 meV.", "In the model this order is stable against every small turn, so no spiral, canting or other order lies lower.", "In a classical Monte Carlo (UppASD) it orders at 0.55 K, against 0.76 K in mean field. The Curie–Weiss temperature is +0.76 K for these classical spins.", "Magnons, by UppASD's linear spin-wave theory without anisotropy: their band is 0.19 meV wide, and the stiffness D of ħω = Dq² is 0.62 meV Å², the geometric mean of three principal values that run from 0.38 to 0.79. That is an exchange stiffness A of 0.00 pJ/m.", "The remaining notes are on the crystal's structure and ground state.", "The crystal's relaxation began in space group R32 with 20 atoms in the primitive cell, and didn't keep that symmetry.", "The magnetic order is undecided, since the lowest states are too close to rank with confidence.", "The gap depends on the order: in r²SCAN+U and on the same k-points, another state, with opposed spins and no net moment, has a gap that is 0.12 eV wider."]}, "run_times": {"this_property": ["r²SCAN+U single point, 6 runs (40 atoms, spin-polarised): from 27 s (3×3×3 k-mesh) to 95 s (24 k-points) on 16 vCPUs (Intel Xeon), summing to 6.7 min.", "UppASD, classical Heisenberg Monte Carlo temperature scan with the model's ground state and spin waves (1 spin and 7 couplings per cell, supercells of some thousands of spins): 20 s on 16 vCPUs (Intel Xeon).", "Together these used 1.9 vCPU-hours."]}}